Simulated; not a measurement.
{"formula": "GdCo3Ga2", "space_group": "P6/mmm", "property": "Bader charges", "method": {"name": "r²SCAN, with Bader's analysis of the density", "program": "our DFT code", "known_error": "In our tests on over 100 crystals, our DFT code's and VASP's mean charges of an element differed by 0.01 e in the median, and by about 0.3 e at most, in perchlorates, where our DFT code's match a calculation with all the electrons."}, "notes": ["Sites are numbered by element in the order of the structure's list, and are given only where an element's atoms differ by 0.05 e or more.", "A Bader charge is not an oxidation state: in a salt it's usually smaller, and in an alloy it also counts how the atoms share the space.", "Our own script averages the atoms' charges, and gives any maximum of the density on a bond between two like atoms of a non-metal or metalloid to those atoms.", "Electrons between the atoms, as in an electride, count as an atom's unless the density has a maximum there.", "The remaining notes are on the crystal's structure and ground state.", "r²SCAN puts the magnetic metals Cr, Fe and Co too low in energy beside many of their compounds, so one that has been made can seem unstable, most of all where that element is among its competing phases.", "A non-collinear magnetic order, of which none was calculated, may be lower.", "r²SCAN can give a metal moments that are too large, or that the real one lacks, and can choose the wrong order."], "caution": "The crystal's structure or ground state is in some doubt; see the notes after the results.", "structure": {"cell": {"a": 8.815, "c": 4}, "sites": [["Gd", "1a", 0, 0, 0], ["Gd", "2d", "1/3", "2/3", 0.5], ["Co", "3f", 0.5, 0, 0], ["Co", "6l", 0.1849, 0.3698, 0], ["Ga", "6k", 0.3077, 0, 0.5]], "relaxed_in": "r²SCAN", "starting_structure": "a calculated one from the Open Quantum Materials Database"}, "values": {"mean_charges_e": {"Gd": 1.5, "Co": -0.41, "Ga": -0.14}, "charges_of_unlike_sites_e": {"Gd1": 1.42, "Gd2": 1.54, "Co1": -0.24, "Co2": -0.49}, "mean_basin_volumes_Å3": {"Gd": 16.9, "Co": 14.1, "Ga": 15.3}}, "ground_state": {"method": "r²SCAN", "program": "our DFT code", "energy_above_hull_meV_per_atom": 81, "magnetic_order": "ferrimagnetic", "kind_of_order_is_decided_in_this_method": false}, "notes_on_the_results": {"notes": ["The remaining notes are on the crystal's structure and ground state.", "Another structure of this formula, one built by analogy with a form of TbCo₃Ga₂, in space group P-62m, lies 17 meV per atom below the crystal.", "The magnetic order is undecided, since the lowest states are too close to rank with confidence."]}, "run_times": {"this_property": ["Our DFT code, r²SCAN single point with Bader charges (18 atoms, 504 k-points, spin-polarised): 87 s on 16 vCPUs (AMD EPYC)."]}}